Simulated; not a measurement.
{"formula": "C8H12ClNO6", "space_group": "P-1", "property": "effective masses", "method": {"name": "r²SCAN+rVV10 without spin–orbit coupling or phonons, as the bare bands' conductivity masses, averaged over each edge's carriers at 300 K", "program": "The DFT code and BoltzTraP2 26.3.1"}, "notes": ["A carrier's mass is the harmonic mean over directions.", "The distance to the next band is the least at one k-point, among the states within 0.1 eV of the edge.", "A density-of-states mass gives the effective density of states at 300 K, and can lie under the conductivity mass where a band isn't parabolic.", "Coordinates of k are in the reciprocal axes of the conventional cell.", "The remaining notes are on the crystal's structure and ground state.", "In a crystal of molecules, the gap in r²SCAN+rVV10 was typically 35 to 45% narrower than by G₀W₀ in our tests."], "values": {"electron_mass_mₑ": 21, "electron_masses_by_direction_mₑ": {"at 4° from [101]": 13, "at 17° from the normal to the ac plane": 22, "at 15° from [1−1−1]": 47}, "electron_density_of_states_mass_mₑ": 17, "effective_density_of_conduction_states_at_300_K_per_cm3": 1.8e+21, "conduction_bottom_at": "zone-boundary point k = (0.5, −0.5, 0.5)", "distance_to_the_next_conduction_band_eV": 0.0, "hole_mass_mₑ": 12, "hole_masses_by_direction_mₑ": {"at 10° from c": 5.3, "at 13° from the normal to the ac plane": 30, "at 8° from a": 48}, "hole_density_of_states_mass_mₑ": 9.8, "effective_density_of_valence_states_at_300_K_per_cm3": 7.7e+20, "valence_top_at": "zone-boundary point k = (0.5, 0, −0.5)", "distance_to_the_next_valence_band_eV": 0.0}, "structure": {"cell": {"a": 7.364, "b": 8.09, "c": 8.897, "alpha": 107.63, "beta": 94.64, "gamma": 103.4}, "sites": [["C", "2i", 0.0279, 0.199, 0.1879], ["C", "2i", 0.0544, 0.2311, 0.0461], ["C", "2i", 0.1697, 0.158, 0.2726], ["C", "2i", 0.2214, 0.2202, 0.9848], ["C", "2i", 0.2471, 0.2532, 0.8292], ["C", "2i", 0.2369, 0.4424, 0.8418], ["C", "2i", 0.3346, 0.143, 0.2111], ["C", "2i", 0.36, 0.1742, 0.0675], ["H", "2i", 0.0606, 0.7441, 0.0203], ["H", "2i", 0.1355, 0.1565, 0.7329], ["H", "2i", 0.0976, 0.459, 0.863], ["H", "2i", 0.1454, 0.8411, 0.6673], ["H", "2i", 0.1927, 0.3757, 0.5929], ["H", "2i", 0.2088, 0.0602, 0.4434], ["H", "2i", 0.2242, 0.594, 0.6926], ["H", "2i", 0.3426, 0.5444, 0.9382], ["H", "2i", 0.3825, 0.2336, 0.797], ["H", "2i", 0.4082, 0.5022, 0.6778], ["H", "2i", 0.4411, 0.1047, 0.2745], ["H", "2i", 0.4871, 0.1575, 0.0178], ["O", "2i", 0.1153, 0.5945, 0.4062], ["O", "2i", 0.1396, 0.7968, 0.7577], ["O", "2i", 0.1319, 0.1328, 0.4137], ["O", "2i", 0.2946, 0.8992, 0.5095], ["O", "2i", 0.2704, 0.7343, 0.2346], ["O", "2i", 0.4478, 0.6676, 0.4329], ["N", "2i", 0.2689, 0.4818, 0.691], ["Cl", "2i", 0.2814, 0.7218, 0.3929]], "relaxed_in": "r²SCAN+rVV10", "starting_structure": "a measured one from the Crystallography Open Database"}, "ground_state": {"method": "r²SCAN+rVV10", "program": "dft", "energy_above_hull_meV_per_atom": 452, "magnetic_order": "none"}, "notes_on_the_results": {"notes": ["The remaining notes are on the crystal's structure and ground state.", "Its volume ends 5% smaller than in the measured structure from which it began. The calculation leaves out thermal and zero-point expansion."], "on_the_method": {"known_error": "We have no test on crystals of molecules or on bands as narrow as its electrons' and holes', whose masses depend strongly on the functional, and whose real carriers often hop as small polarons."}}, "run_times": {"this_property": ["r²SCAN+rVV10 single point with band energies, 5 runs (56 atoms, 3×3×3 k-mesh): from 10 s (bands at 1 k-point) to 61 s (bands at 320 k-points) on 16 vCPUs (Intel Xeon), summing to 3.1 min.", "BoltzTraP2, band interpolation and Boltzmann transport (56 atoms, 5 bands, 315 irreducible k-points): 2 s on 4 vCPUs (AMD EPYC).", "Together these used 50 vCPU-minutes."]}}